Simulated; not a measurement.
{"formula": "Rb3CrF7", "space_group": "P4/mbm", "property": "band gap", "method": {"name": "HSE06, without phonons or spin–orbit coupling", "program": "dft", "known_error": "In our tests on 44 magnetic insulators of 3d metals, HSE06 missed the measured gap, mostly an edge of absorption, by 0.7 eV on average, and was usually too wide."}, "notes": ["Excitations within a partly filled d shell can absorb light far below this gap.", "The remaining notes are on the crystal's structure and ground state.", "r²SCAN+U can choose the wrong magnetic order, or give one to a crystal that really has none."], "caution": "The crystal's structure or ground state is in some doubt; see the notes after the results.", "values": {"band_gap_eV": 2.66, "gap_type": "direct", "valence_top_at": "Γ", "conduction_bottom_at": "Γ", "least_direct_gap_eV": 2.66, "sizes_of_the_largest_moments_within_atomic_spheres_μB": {"Cr": 1.63}}, "structure": {"cell": {"a": 8.054, "c": 5.835}, "sites": [["Rb", "2a", 0, 0, 0], ["Rb", "4h", 0.1909, 0.6909, 0.5], ["Cr", "2d", 0, 0.5, 0], ["F", "2b", 0, 0, 0.5], ["F", "4g", 0.1632, 0.6632, 0], ["F", "8k", 0.3891, 0.8891, 0.2222]], "relaxed_in": "r²SCAN+U (U = 1 eV on Cr)", "starting_structure": "a measured one from the Crystallography Open Database"}, "ground_state": {"method": "r²SCAN+U", "program": "dft", "energy_above_hull_meV_per_atom": 2, "band_gap_eV": 1.04, "magnetic_order": "antiferromagnetic", "kind_of_order_is_decided_in_this_method": false}, "notes_on_the_results": {"notes": ["The remaining notes are on the crystal's structure and ground state.", "The magnetic order is undecided, since the lowest states are too close to rank with confidence."]}, "run_times": {"this_property": ["HSE06 single point with band energies (22 atoms, 36 k-points, bands at 4 k-points, spin-polarised): 82 s on 16 vCPUs (AMD EPYC)."]}}